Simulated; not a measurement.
{"formula": "BaBi2Al2O7", "space_group": "R32", "property": "effective masses", "method": {"name": "r²SCAN without spin–orbit coupling or phonons, as the bare bands' conductivity masses, averaged over each edge's carriers at 300 K", "program": "The DFT code and BoltzTraP2 26.3.1", "known_error": "We have no test on bands as narrow as its holes', whose masses depend strongly on the functional, and whose real carriers often hop as small polarons, while in our tests the electrons' masses of 12 semiconductors were 8% off HSE06's."}, "notes": ["A carrier's mass is the harmonic mean over directions.", "The distance to the next band is the least at one k-point, among the states within 0.1 eV of the edge.", "A density-of-states mass gives the effective density of states at 300 K, and can lie under the conductivity mass where a band isn't parabolic.", "Spin–orbit coupling on its heavy atoms can change the masses markedly.", "Coordinates of k are in the reciprocal axes of the conventional cell.", "The remaining notes are on the crystal's structure and ground state.", "With spin–orbit coupling a gap in r²SCAN is usually too narrow, so it needn't be nearer the real one than the gap without."], "values": {"electron_mass_mₑ": 0.89, "electron_masses_by_direction_mₑ": {"in the ab plane": 0.6, "along c": 48}, "electron_density_of_states_mass_mₑ": 3.4, "effective_density_of_conduction_states_at_300_K_per_cm3": 1.6e+20, "conduction_bottom_at": "near k = (0.34, 0.34, 0)", "distance_to_the_next_conduction_band_eV": 1.11, "hole_mass_mₑ": 10, "hole_masses_by_direction_mₑ": {"in the ab plane": 13, "along c": 7.4}, "hole_density_of_states_mass_mₑ": 8.3, "effective_density_of_valence_states_at_300_K_per_cm3": 6e+20, "valence_top_at": "Γ", "distance_to_the_next_valence_band_eV": 0.0}, "structure": {"cell": {"a": 5.523, "c": 24.166}, "sites": [["Ba", "3a", 0, 0, 0], ["Bi", "6c", 0, 0, 0.2168], ["Al", "6c", 0, 0, 0.4281], ["O", "3b", 0, 0, 0.5], ["O", "18f", 0.0088, 0.3967, 0.0703]], "relaxed_in": "r²SCAN", "starting_structure": "a calculated one from the Open Quantum Materials Database"}, "ground_state": {"method": "r²SCAN", "program": "dft", "energy_above_hull_meV_per_atom": 45, "magnetic_order": "none"}, "notes_on_the_results": {"notes": ["The remaining notes are on the crystal's structure and ground state.", "Without spin–orbit coupling, a wide gap in r²SCAN of an oxide of Bi is typically within about 10% of the measured edge of absorption."]}, "run_times": {"this_property": ["r²SCAN single point with band energies, 2 runs (12 atoms, 49 k-points): 9 s (bands at 1 k-point) and 19 s (bands at 35 k-points) on 4 vCPUs (AMD EPYC).", "r²SCAN single point with band energies, 4 runs (12 atoms, 49 k-points): from 17 s to 26 s (both of those: bands at 320 k-points) on 16 vCPUs (AMD EPYC), summing to 92 s.", "BoltzTraP2, band interpolation and Boltzmann transport (12 atoms, 5 bands, 431 irreducible k-points): 10 s on 4 vCPUs (Intel Xeon).", "Together these used 27 vCPU-minutes."]}}